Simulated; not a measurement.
{"material": "amorphous Hf₀.₉Si₀.₁O₁.₇₁N₀.₁₉ on GaN", "family": "amorphous insulators on GaN and silicon carbide", "design": {"channel": "GaN", "host": "Hf", "guest": "Si", "share": 0.1, "nitrogen": 0.1}, "what": "one cell of amorphous Hf₀.₉Si₀.₁O₁.₇₁N₀.₁₉", "formula": "Hf32N6O61Si3", "method": "Quenched from the melt with the learned potential PET-MAD, which also gave the vibrations, and relaxed with its cell in r²SCAN (our DFT code). The gap with vibrations is from one snapshot, so its difference from the gap at rest is noisy. A gap is at Γ. It passes over one filled level for every 20 anions, and up to as many empty ones that are spread over fewer than ten atoms. The optical permittivity is from r²SCAN in VASP.", "check_against_measurements": {"summary": "Barriers for holes were compared with 18 photoemission values from three groups, mostly of simple oxides on GaN. A change of insulator within one group's values was 0.63 eV off, against 1.03 eV for predicting no change, but among the metal oxides alone it was hardly better than predicting no change. Barriers for electrons failed the same check (1.6 eV off, no better than no change), and oxynitrides, the interface's own dipole and the other properties are unchecked.", "properties": {"barrier for holes": {"bar": "missed, with an error in a change of 0.63 eV, where 0.5 was allowed and predicting no change gives 1.03", "least_change_taken_as_resolved": "0.65 eV"}}, "failed": {"barrier for electrons": "an error in a change of 1.63 eV, against a bar of 0.50 and 1.60 for predicting no change"}}, "known_limit": "Against 12 measured cases on GaN and SiC, ten of this method's conduction edges were within about 0.8 eV, as often high as low. MgO's was about 3 eV too low, and that of an oxide of Al and Ti 1.5 eV too high. So a change in the barrier for electrons between insulators was no better than predicting none.", "caveats": ["By our own rule, a cell is partly crystallised if its cations' strongest Bragg peak is over half a perfect crystal's. Glassy ones have 0.15 to 0.4 of it, and some lie between.", "The hybrid's gaps of these glasses can miss those of real films by about 2 eV either way. Silica's is 9.9 eV against a measured 8.9 (Afanas'ev and Stesmans, 2000), and MgO's barriers on GaN are 2.3 eV for holes and 0.1 for electrons, against a measured 1.2 and 2.8 (Supardan and colleagues, 2019)."], "quench_ps": 13.8, "partly_crystallised": false, "density_g_cm3": 8.409, "optical_permittivity_zz": 4.074, "gap_ev": {"r2scan": 3.844, "hse06": 4.767, "dielectric_dependent_pbe0": 5.474, "dielectric_dependent_pbe0_with_vibrations": 5.458}, "cations": {"Hf": {"anions_around": 6.25, "median_bond_angstrom": 2.112}, "Si": {"anions_around": 4.0, "median_bond_angstrom": 1.652}}, "largest_force_left_ev_angstrom": 0.061, "structure_from_learned_potential": {"lattice_angstrom": [[11.111, 0.0, 0.0], [0.0, 11.111, 0.0], [0.0, 0.0, 11.111]], "sites_fractional": [["O", 0.4818, 0.1526, 0.4788], ["O", 0.1967, 0.5577, 0.134], ["Si", 0.4728, 0.2834, 0.5453], ["O", 0.112, 0.1684, 0.5418], ["Hf", 0.3221, 0.7495, 0.7905], ["O", 0.7682, 0.5207, 0.4738], ["N", 0.5556, 0.3927, 0.4773], ["O", 0.0371, 0.1199, 0.9915], ["O", 0.802, 0.1132, 0.099], ["Hf", 0.926, 0.9749, 0.0061], ["Hf", 0.7741, 0.301, 0.1463], ["Hf", 0.2583, 0.4611, 0.9728], ["O", 0.6928, 0.6623, 0.6575], ["O", 0.1655, 0.901, 0.4601], ["Hf", 0.5468, 0.7541, 0.5924], ["O", 0.7273, 0.1925, 0.6326], ["O", 0.7993, 0.859, 0.3171], ["Hf", 0.5246, 0.1338, 0.3033], ["Si", 0.8697, 0.6787, 0.9847], ["O", 0.0762, 0.4501, 0.8967], ["O", 0.7586, 0.4242, 0.6679], ["O", 0.5659, 0.4183, 0.846], ["O", 0.1634, 0.1179, 0.2697], ["O", 0.0769, 0.2049, 0.7899], ["Hf", 0.6425, 0.8391, 0.8651], ["O", 0.8948, 0.2182, 0.2692], ["Hf", 0.2467, 0.749, 0.5176], ["Hf", 0.0672, 0.5807, 0.7625], ["O", 0.723, 0.3695, 0.3043], ["O", 0.5742, 0.6818, 0.428], ["O", 0.5893, 0.178, 0.8944], ["O", 0.4128, 0.6118, 0.5917], ["N", 0.4225, 0.5534, 0.0452], ["O", 0.8236, 0.2824, 0.8959], ["Hf", 0.3391, 0.6722, 0.1919], ["Hf", 0.0487, 0.4681, 0.1808], ["O", 0.1499, 0.3277, 0.0787], ["Hf", 0.1955, 0.2771, 0.6755], ["Hf", 0.022, 0.4949, 0.4861], ["Hf", 0.6192, 0.8166, 0.3009], ["Si", 0.7911, 0.5629, 0.6159], ["O", 0.1412, 0.9655, 0.7018], ["Hf", 0.0427, 0.9984, 0.5657], ["N", 0.5364, 0.9235, 0.9778], ["O", 0.9747, 0.968, 0.1802], ["Hf", 0.0006, 0.2884, 0.9367], ["Hf", 0.3704, 0.9246, 0.069], ["Hf", 0.419, 0.2525, 0.849], ["Hf", 0.043, 0.2151, 0.3736], ["O", 0.376, 0.828, 0.6239], ["O", 0.8676, 0.8018, 0.0667], ["O", 0.1724, 0.7108, 0.6779], ["O", 0.4027, 0.0491, 0.2045], ["O", 0.1917, 0.5642, 0.4772], ["O", 0.7227, 0.6768, 0.9444], ["O", 0.3029, 0.1446, 0.7715], ["O", 0.5969, 0.9008, 0.4678], ["O", 0.0406, 0.7707, 0.3149], ["N", 0.2441, 0.8304, 0.1646], ["O", 0.9565, 0.5531, 0.3178], ["O", 0.9237, 0.5969, 0.0943], ["O", 0.7095, 0.6591, 0.244], ["Hf", 0.748, 0.3185, 0.4906], ["Hf", 0.8289, 0.041, 0.2772], ["O", 0.0473, 0.9054, 0.909], ["Hf", 0.3707, 0.5072, 0.4597], ["O", 0.2962, 0.379, 0.8043], ["O", 0.9447, 0.6655, 0.8649], ["O", 0.973, 0.0394, 0.3952], ["O", 0.1044, 0.4283, 0.6498], ["O", 0.484, 0.7888, 0.1809], ["O", 0.8648, 0.9706, 0.5994], ["O", 0.7142, 0.1307, 0.4088], ["O", 0.505, 0.7065, 0.8232], ["O", 0.5102, 0.2638, 0.686], ["O", 0.4564, 0.5129, 0.2846], ["O", 0.6372, 0.9969, 0.224], ["O", 0.2958, 0.8845, 0.8966], ["O", 0.9287, 0.3308, 0.4844], ["O", 0.7618, 0.9714, 0.9156], ["Hf", 0.4854, 0.388, 0.1426], ["Hf", 0.7015, 0.0194, 0.5724], ["O", 0.1112, 0.3758, 0.3265], ["O", 0.3319, 0.3377, 0.5419], ["O", 0.3366, 0.6883, 0.3711], ["N", 0.3769, 0.3103, 0.0224], ["Hf", 0.6886, 0.2972, 0.7818], ["O", 0.5975, 0.2206, 0.1492], ["Hf", 0.1644, 0.0354, 0.8642], ["Hf", 0.1249, 0.9201, 0.2728], ["Hf", 0.5722, 0.5607, 0.9452], ["Hf", 0.636, 0.5278, 0.349], ["N", 0.9386, 0.5929, 0.619], ["O", 0.6511, 0.4449, 0.0804], ["O", 0.3998, 0.2723, 0.2641], ["O", 0.2777, 0.0774, 0.0147], ["Hf", 0.2719, 0.2001, 0.1469], ["O", 0.9241, 0.371, 0.0883], ["O", 0.6204, 0.9044, 0.6977], ["Hf", 0.893, 0.7147, 0.2422], ["Hf", 0.6373, 0.0659, 0.0265], ["O", 0.2359, 0.6146, 0.8697]]}, "structure_after_r2scan": {"lattice_angstrom": [[11.025, 0.436, -0.257], [0.436, 11.051, 0.122], [-0.257, 0.122, 11.137]], "sites_fractional": [["O", 0.4947, 0.1207, 0.505], ["O", 0.1914, 0.5609, 0.1263], ["Si", 0.4729, 0.2513, 0.572], ["O", 0.1166, 0.1463, 0.5548], ["Hf", 0.2866, 0.7764, 0.7799], ["O", 0.7462, 0.515, 0.4701], ["N", 0.5498, 0.3492, 0.4898], ["O", 0.0377, 0.1228, 0.0041], ["O", 0.8049, 0.119, 0.103], ["Hf", 0.9185, 0.9866, 0.0043], ["Hf", 0.7791, 0.304, 0.1534], ["Hf", 0.2556, 0.4617, 0.9645], ["O", 0.6797, 0.6575, 0.6513], ["O", 0.1852, 0.8903, 0.4652], ["Hf", 0.5453, 0.7569, 0.5665], ["O", 0.7241, 0.189, 0.6411], ["O", 0.8115, 0.8578, 0.3253], ["Hf", 0.5297, 0.1441, 0.3246], ["Si", 0.8661, 0.6895, 0.9755], ["O", 0.0695, 0.4546, 0.8888], ["O", 0.7606, 0.4184, 0.665], ["O", 0.5897, 0.461, 0.8399], ["O", 0.1695, 0.1114, 0.2738], ["O", 0.073, 0.2059, 0.7933], ["Hf", 0.6122, 0.8642, 0.8632], ["O", 0.8986, 0.2104, 0.2764], ["Hf", 0.2503, 0.7111, 0.5021], ["Hf", 0.0571, 0.5847, 0.752], ["O", 0.7299, 0.3694, 0.3121], ["O", 0.5801, 0.6907, 0.4003], ["O", 0.5934, 0.2208, 0.9295], ["O", 0.4234, 0.5975, 0.5486], ["N", 0.4149, 0.5514, 0.0404], ["O", 0.8231, 0.2843, 0.8957], ["Hf", 0.3275, 0.6764, 0.1729], ["Hf", 0.0489, 0.4697, 0.1762], ["O", 0.1475, 0.3348, 0.0739], ["Hf", 0.1972, 0.267, 0.6792], ["Hf", 0.0224, 0.4871, 0.4823], ["Hf", 0.6284, 0.8272, 0.2906], ["Si", 0.7821, 0.5564, 0.6087], ["O", 0.1701, 0.9307, 0.7152], ["Hf", 0.0596, 0.9761, 0.5733], ["N", 0.5067, 0.9865, 0.9534], ["O", 0.9737, 0.9539, 0.184], ["Hf", 0.9992, 0.2939, 0.9373], ["Hf", 0.3739, 0.936, 0.0762], ["Hf", 0.4059, 0.2049, 0.8813], ["Hf", 0.0481, 0.2072, 0.384], ["O", 0.3741, 0.8014, 0.6208], ["O", 0.8854, 0.8103, 0.0548], ["O", 0.1543, 0.7046, 0.6513], ["O", 0.4126, 0.0625, 0.2103], ["O", 0.1983, 0.5349, 0.4667], ["O", 0.7146, 0.7021, 0.9479], ["O", 0.2958, 0.1201, 0.7679], ["O", 0.6045, 0.9031, 0.4585], ["O", 0.0673, 0.759, 0.3219], ["N", 0.2434, 0.8472, 0.1609], ["O", 0.9544, 0.5581, 0.3126], ["O", 0.9248, 0.601, 0.086], ["O", 0.7278, 0.681, 0.2226], ["Hf", 0.742, 0.3177, 0.498], ["Hf", 0.8361, 0.0388, 0.2838], ["O", 0.0177, 0.9335, 0.8777], ["Hf", 0.3837, 0.47, 0.4409], ["O", 0.2934, 0.3506, 0.8174], ["O", 0.9311, 0.6737, 0.8523], ["O", 0.9883, 0.0275, 0.3991], ["O", 0.1083, 0.4292, 0.6505], ["O", 0.489, 0.7939, 0.1607], ["O", 0.8763, 0.9671, 0.5968], ["O", 0.7179, 0.127, 0.4117], ["O", 0.4843, 0.7349, 0.85], ["O", 0.503, 0.2414, 0.7178], ["O", 0.4828, 0.5057, 0.2868], ["O", 0.6437, 0.0044, 0.2233], ["O", 0.2811, 0.8852, 0.9202], ["O", 0.9364, 0.3288, 0.4839], ["O", 0.743, 0.9758, 0.9311], ["Hf", 0.4884, 0.3908, 0.144], ["Hf", 0.7045, 0.0194, 0.5749], ["O", 0.1122, 0.3599, 0.3201], ["O", 0.3301, 0.311, 0.5513], ["O", 0.3233, 0.6628, 0.3443], ["N", 0.3759, 0.3072, 0.0358], ["Hf", 0.6767, 0.3075, 0.7865], ["O", 0.604, 0.23, 0.1737], ["Hf", 0.1579, 0.0384, 0.8704], ["Hf", 0.1328, 0.9219, 0.2835], ["Hf", 0.5667, 0.5858, 0.9515], ["Hf", 0.6599, 0.5452, 0.3082], ["N", 0.9266, 0.5899, 0.6043], ["O", 0.6536, 0.4649, 0.1048], ["O", 0.3947, 0.2871, 0.2799], ["O", 0.2789, 0.1015, 0.0089], ["Hf", 0.2708, 0.2093, 0.1597], ["O", 0.9225, 0.3718, 0.093], ["O", 0.6172, 0.9059, 0.6906], ["Hf", 0.9151, 0.7326, 0.2339], ["Hf", 0.632, 0.081, 0.0418], ["O", 0.2281, 0.6209, 0.8538]]}, "run_times": ["r²SCAN and HSE06 on the channel's crystal in our DFT code (4 atoms): 11 s on 16 vCPUs (Intel Xeon).", "melt, quench and vibrations of the glass with PET-MAD, 6 runs (102 atoms): 1,376 to 2,090 s each on 4 vCPUs (AMD EPYC).", "r²SCAN relaxation of the glass in our DFT code, 6 runs (102 atoms): 232 to 1,057 s each on 16 vCPUs (Intel Xeon).", "levels of the glass in our DFT code, once with HSE06 and twice with dielectric-dependent PBE0, 6 runs (102 atoms): 679 to 947 s each on 16 vCPUs (Intel Xeon).", "melt and quench of the insulator on the channel with PET-MAD, 10 runs (284 atoms): 782 to 2,667 s each on 16 vCPUs (AMD EPYC, Intel Xeon).", "r²SCAN relaxation of the stack in our DFT code, 10 runs (374 atoms): 452 to 1,276 s each on 16 vCPUs (Intel Xeon)."]}